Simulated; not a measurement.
{"formula": "SrIr4Bi12", "space_group": "Im-3", "property": "electric field gradients and quadrupole couplings", "method": {"name": "r²SCAN+rVV10", "program": "dft", "known_error": "In our tests on 74 crystals, 83 quadrupole couplings of various elements lay typically 10% from the measured ones, and within 25% four times in five, though small ones can be far off."}, "notes": ["The gradients are for atoms at rest. Vzz is the tensor's principal value of largest size. A coupling is the size of eQVzz/h, for the isotope's tabulated quadrupole moment Q (Stone, IAEA, INDC(NDS)-0833, 2021, and for Bi arXiv:2503.19488). The gradients are calculated with harder PAW data than usual, which can change the gradients at elements other than Bi by about a tenth.", "Spin–orbit coupling is left out, which can move the gradients at and beside Ir and Bi. In our tests it moved some heavy elements' by next to nothing, and Bi's in Bi₂Se₃ by over half."], "caution": "Some of these results are doubtful; see the notes after them.", "values": {"sites": {"Sr": {"Vzz_1e21_V_per_m2": 0.0}, "Ir": {"Vzz_1e21_V_per_m2": null}, "Bi": {"Vzz_1e21_V_per_m2": -29.9, "asymmetry": 0.33, "Vzz_axis": "along ⟨100⟩", "isotope": "209Bi", "quadrupole_coupling_size_MHz": 305, "highest_NQR_line_MHz": 50.3}}}, "structure": {"cell": {"a": 9.769}, "sites": [["Sr", "2a", 0, 0, 0], ["Ir", "8c", 0.25, 0.25, 0.25], ["Bi", "24g", 0, 0.1583, 0.3367]], "relaxed_in": "r²SCAN+rVV10", "starting_structure": "a calculated one from the Alexandria database"}, "ground_state": {"method": "r²SCAN+rVV10", "program": "dft", "energy_above_hull_meV_per_atom": 7, "magnetic_order": "none"}, "notes_on_the_results": {"notes": ["In 10²¹ V/m², Vzz comes out as +0.9 (asymmetry 0.00) at Ir. That isn't given as a value, since it changes much with the k-points.", "By Löwdin's projections, Bi's p orbital along the axis of Vzz holds 1.13 electrons, and the two across it 1.03 each on average. These counts move charge from anions to cations, so they compare only between sites with like neighbours, and to about 0.03 electron. In our tests an imbalance of under 0.2 electron followed the gradient poorly."]}, "run_times": {"this_property": ["r²SCAN+rVV10 single point with electric field gradients, 2 runs (17 atoms, 800 eV cutoff): 31 s (6×6×6 k-mesh) and 52 s (8×8×8 k-mesh) on 16 vCPUs (AMD EPYC).", "r²SCAN+rVV10 single point (17 atoms, 6×6×6 k-mesh): 22 s on 16 vCPUs (AMD EPYC).", "Together these used 28 vCPU-minutes."]}}